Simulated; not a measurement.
{"formula": "Y3Pd8Au", "space_group": "R3m", "property": "electric field gradients and quadrupole couplings", "method": {"name": "r²SCAN", "program": "our DFT code", "known_error": "These runs use's own PAW data, which differ from the ground state's."}, "notes": ["The gradients are for atoms at rest. Vzz is the tensor's principal value of largest size. A coupling is the size of eQVzz/h, for the isotope's tabulated quadrupole moment Q (Stone, IAEA, INDC(NDS)-0833, 2021). A site's number counts its element's sites in the structure's order.", "Spin–orbit coupling is left out, which can move the gradients at and beside Au. In our tests it moved some heavy elements' by next to nothing, and Bi's in Bi₂Se₃ by over half."], "structure": {"cell": {"a": 5.343, "c": 26.432}, "sites": [["Y", "3a", 0, 0, 0], ["Y", "3a", 0, 0, 0.1322], ["Y", "3a", 0, 0, 0.5239], ["Pd", "3a", 0, 0, 0.3221], ["Pd", "3a", 0, 0, 0.8219], ["Pd", "9b", 0.1664, 0.8336, 0.4063], ["Pd", "9b", 0.1684, 0.8316, 0.9044], ["Au", "3a", 0, 0, 0.6405]], "relaxed_in": "r²SCAN", "starting_structure": "a guess, made by putting other elements into a known structure and scaling its cell"}, "values": {"sites": {"Y1": {"Vzz_1e21_V_per_m2": 2.43, "asymmetry": 0.0}, "Y2": {"Vzz_1e21_V_per_m2": 0.74, "asymmetry": 0.0}, "Y3": {"Vzz_1e21_V_per_m2": 2.17, "asymmetry": 0.0}, "Pd1": {"Vzz_1e21_V_per_m2": -6.28, "asymmetry": 0.0, "isotope": "105Pd", "quadrupole_coupling_size_MHz": 100, "highest_NQR_line_MHz": 30.1}, "Pd2": {"Vzz_1e21_V_per_m2": -11.0, "asymmetry": 0.0, "isotope": "105Pd", "quadrupole_coupling_size_MHz": 176, "highest_NQR_line_MHz": 52.8}, "Pd3": {"Vzz_1e21_V_per_m2": -9.58, "asymmetry": 0.67, "isotope": "105Pd", "quadrupole_coupling_size_MHz": 153, "highest_NQR_line_MHz": 42.7}, "Pd4": {"Vzz_1e21_V_per_m2": -10.8, "asymmetry": 0.18, "isotope": "105Pd", "quadrupole_coupling_size_MHz": 172, "highest_NQR_line_MHz": 51.3}, "Au": {"Vzz_1e21_V_per_m2": -2.28, "asymmetry": 0.0, "Vzz_axis": "along c (towards a neighbouring Y)", "isotope": "197Au", "quadrupole_coupling_size_MHz": 30.2, "highest_NQR_line_MHz": 15.1}}}, "ground_state": {"method": "r²SCAN", "program": "our DFT code", "energy_above_hull_meV_per_atom": 137, "magnetic_order": "none"}, "notes_on_the_results": {"notes": ["By Löwdin's projections in our DFT code, Au's d orbitals hold 9.70 electrons, and dxy + dx²−y² − (dxz + dyz)/2 − dz² is 0.00, with z along the axis of Vzz. These counts move charge from anions to cations, so they compare only between sites with like neighbours, and to about 0.03 electron. A positive imbalance makes Vzz more positive, but uneven p orbitals, which aren't counted, often outweigh it.", "The gradient at Pd1, Pd2, Pd3 and Pd4 is what is left of large parts that cancel. In our repeats of gradients over 0.3 × 10²¹ V/m² that passed our other checks, our DFT code's and VASP's sizes differed by over a quarter at 3 of 36 sites of Pd.", "The gradient at Au is less sure than the known error says. Those of linear gold(I) were 11 to 38% too small, and those of square-planar gold(III) up to 1.9 mm/s off, most of all where the measured one is near zero.", "At Y1, Y2, Y3, Pd1, Pd2, Pd3 and Pd4, a coarser mesh of k-points may change the gradient by up to a quarter, or by 0.04 × 10²¹ V/m² where it is small."]}, "run_times": {"this_property": ["Our DFT code, r²SCAN single point with electric field gradients (12 atoms, 864 k-points): 2.1 min on 4 vCPUs (Intel Xeon).", "Our DFT code, r²SCAN single point with electric field gradients on a coarser k-mesh as a check (12 atoms, 500 k-points): 88 s on 4 vCPUs (Intel Xeon).", "Our DFT code, r²SCAN single point (12 atoms, 500 k-points): 50 s on 4 vCPUs (AMD EPYC).", "Together these used 18 vCPU-minutes."]}}